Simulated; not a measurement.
{"material": "monolayer BiOCl on NbN(100)", "family": "contacts to monolayer semiconductors", "design": {"channel": "BiOCl", "contact": "NbN", "face": null}, "system": "monolayer BiOCl on NbN(100)", "channel": "BiOCl", "contact": "NbN", "contact_structure": "rock salt", "contact_face": "(100)", "method": "One unstrained sheet on a slab of the contact, relaxed in r²SCAN+rVV10 by our DFT code, with 0.1 eV of Gaussian smearing, from a structure that the learned potential PET-MAD had chosen and relaxed. The Fermi level and the electrostatic potential are from r²SCAN+rVV10 single points in our DFT code. The work of separation is from r²SCAN+rVV10 single points on the whole and its two parts, in our DFT code. The free sheet's HSE06 band edges, from our DFT code, with spin–orbit shifts from HSE06 runs with and without the coupling in our DFT code, are placed by the electrostatic potential at the sheet's innermost atoms. The values are the cells' weighted mean. The check against measurements used spin–orbit shifts from r²SCAN+rVV10 in VASP, and wasn't repeated with the shifts that are used here.", "check_against_measurements": {"summary": "Against published spectra of 18 monolayers on clean conductors (such as those of Bruix et al.), hole barriers were 0.20 eV off (root mean square, and 0.64 at worst), and the change from one channel to another 0.13 eV off, while three monolayer transistors' electron barriers (Xing et al. and Liu et al.) were 0.16 to 0.63 eV under the calculated ones. The change from one contact to another is much less sure: in those spectra it was 0.23 eV off, no better than predicting no change (0.20), and in devices, mostly of thicker flakes that were calculated as one sheet, it was 0.34 eV off against 0.42, a gain that rests on one laboratory's series, with only 5 of 14 large calculated changes measured at half their size or more. One more measured contact gave no result, as its relaxation didn't settle. A later comparison, with one spectrum each of MoSSe, WSSe, PtTe₂, phosphorene, arsenene and PbI₂ (such as that of Sakano et al.), was worse: their hole barriers were 0.38 eV off (0.73 for phosphorene), and a change of channel 0.41 eV, against 0.73 for predicting none. Beyond those, only the dichalcogenides of Mo and W, PtSe₂, InSe and GaSe were compared. The other properties, the metallic compounds and most of the other contacts weren't.", "properties": {"electron barrier": {"bar": "missed, with an error of 0.23 eV in a change of contact in spectra, against 0.20 for predicting no change, though it met the bar in devices and, over all the spectra, for a change of channel", "least_change_taken_as_resolved": "0.45 eV"}, "hole barrier": {"bar": "missed, with an error of 0.23 eV in a change of contact in spectra, against 0.20 for predicting no change, though it met the bar in devices and, over all the spectra, for a change of channel", "least_change_taken_as_resolved": "0.45 eV"}}, "failed": {"a barrier's change between two contacts, against spectra": "an error in a change of 0.23 eV, against a bar of 0.40 and 0.20 for predicting no change, though it beat that against devices"}}, "limits": "This is an ideal, clean and static contact to an undoped sheet, unlike a metal that is evaporated straight onto one. The free sheet's edges are moved rigidly, which leaves out the contact's screening of the gap and the mixing of their states. Barriers read from transistors can be far lower. Only pure Fe, Co and Ni have spin, and no charge density wave is looked for, though a contact's free top layer can relax into one. The sheet can shift one thin slab's work function by up to about 0.3 eV.", "caution": "Some of these results are doubtful; see the notes after them.", "definitions": "The electron barrier is the sheet's conduction edge less the Fermi level, and the hole barrier the Fermi level less its valence edge. The spacing is between the two facing planes of atoms. The work of separation parts the two without letting either relax.", "free_sheet": {"structure": "matlockite type", "lattice_A": [3.851, 3.851], "ionisation_energy_eV": 8.152, "electron_affinity_eV": 4.731}, "values": {"electron_barrier_eV": -0.735, "hole_barrier_eV": 4.157, "work_function_of_slab_underside_eV": 3.14, "vacuum_level_change_on_adding_sheet_eV": 0.954, "rigid_work_of_separation_J_per_m2": null, "spacing_between_outer_planes_A": 2.779}, "cells": [{"contact_thickness": "4 planes", "contact_strains": [-0.022, -0.022], "area_A2": 74.17, "weight": 0.5, "values": {"electron_barrier_eV": -0.713, "hole_barrier_eV": 4.135, "work_function_of_slab_underside_eV": 3.079, "vacuum_level_change_on_adding_sheet_eV": 1.024, "rigid_work_of_separation_J_per_m2": null, "spacing_between_outer_planes_A": 2.837}, "largest_force_eV_per_A": 0.037, "structure_from_learned_potential": {"cell_A": [[3.851, 7.703, 0.0], [-7.703, 3.851, 0.0], [0.0, 0.0, 29.277]], "symbols": ["Bi", "Cl", "Bi", "O", "O", "Cl", "Bi", "Cl", "Bi", "O", "O", "Cl", "Bi", "Cl", "Bi", "O", "O", "Cl", "Bi", "Cl", "Bi", "O", "O", "Cl", "Bi", "Cl", "Bi", "O", "O", "Cl", "Nb", "Nb", "Nb", "Nb", "Nb", "Nb", "Nb", "Nb", "N", "N", "N", "N", "N", "N", "N", "N", "Nb", "Nb", "Nb", "Nb", "Nb", "Nb", "Nb", "Nb", "N", "N", "N", "N", "N", "N", "N", "N", "Nb", "Nb", "Nb", "Nb", "Nb", "Nb", "Nb", "Nb", "N", "N", "N", "N", "N", "N", "N", "N", "Nb", "Nb", "Nb", "Nb", "Nb", "Nb", "Nb", "Nb", "N", "N", "N", "N", "N", "N", "N", "N"], "positions_A": [[-7.183, 11.342, 20.89], [-5.264, 13.277, 22.277], [-5.264, 13.268, 18.367], [-7.188, 13.258, 19.616], [-5.26, 11.341, 19.595], [-7.129, 11.215, 16.784], [-7.185, 15.192, 20.896], [-5.261, 17.112, 22.276], [-5.258, 17.112, 18.383], [-7.182, 17.125, 19.618], [-5.259, 15.19, 19.616], [-7.265, 15.177, 16.961], [-3.334, 7.492, 20.894], [-1.401, 9.418, 22.277], [-1.41, 9.419, 18.379], [-3.328, 9.427, 19.609], [-1.397, 7.486, 19.605], [-3.248, 7.592, 16.888], [-3.338, 11.341, 20.89], [-1.4, 13.27, 22.277], [-1.407, 13.273, 18.386], [-3.34, 13.262, 19.602], [-1.423, 11.349, 19.615], [-3.444, 11.407, 16.732], [-3.334, 15.193, 20.893], [-1.406, 17.111, 22.276], [-1.41, 17.115, 18.36], [-3.332, 17.114, 19.607], [-1.401, 15.191, 19.617], [-3.302, 15.151, 16.894], [0.94, 6.771, 13.773], [1.893, 3.839, 13.739], [-2.909, 8.626, 13.753], [-1.94, 5.769, 13.718], [-0.954, 2.894, 13.729], [0.022, -0.019, 13.786], [-4.808, 4.792, 13.726], [-3.846, 1.929, 13.73], [0.967, 1.911, 13.998], [-5.766, 2.855, 14.008], [-2.877, 3.845, 13.982], [-1.909, 0.973, 14.013], [2.871, 5.762, 14.022], [-3.879, 6.714, 13.99], [-0.984, 7.705, 13.994], [-0.013, 4.832, 13.997], [-1.926, 0.963, 11.801], [2.889, 5.777, 11.801], [-5.777, 2.889, 11.801], [-0.963, 7.703, 11.801], [0.0, 4.814, 11.801], [0.963, 1.926, 11.801], [-3.852, 6.74, 11.801], [-2.889, 3.852, 11.801], [1.926, 3.852, 11.545], [-4.814, 4.814, 11.545], [-1.926, 5.777, 11.545], [-0.963, 2.889, 11.545], [0.0, 0.0, 11.545], [-2.889, 8.666, 11.545], [-3.852, 1.926, 11.545], [0.963, 6.74, 11.545], [-0.963, 2.889, 9.232], [0.0, 0.0, 9.232], [-4.814, 4.814, 9.232], [-3.852, 1.926, 9.232], [0.963, 6.74, 9.232], [1.926, 3.852, 9.232], [-2.889, 8.666, 9.232], [-1.926, 5.777, 9.232], [2.889, 5.777, 9.477], [-3.852, 6.74, 9.477], [-0.963, 7.703, 9.477], [0.0, 4.814, 9.477], [0.963, 1.926, 9.477], [-5.777, 2.889, 9.477], [-2.889, 3.852, 9.477], [-1.926, 0.963, 9.477], [0.0, 4.814, 7.301], [0.963, 1.926, 7.301], [-3.852, 6.74, 7.301], [-2.889, 3.852, 7.301], [-1.926, 0.963, 7.301], [2.889, 5.777, 7.301], [-5.777, 2.889, 7.301], [-0.963, 7.703, 7.301], [0.0, 0.0, 7.0], [-2.889, 8.666, 7.0], [-3.852, 1.926, 7.0], [0.963, 6.74, 7.0], [-5.777, 7.703, 7.0], [-4.814, 4.814, 7.0], [-1.926, 5.777, 7.0], [-0.963, 2.889, 7.0]]}, "structure_after_dft": {"cell_A": [[3.851, 7.703, 0.0], [-7.703, 3.851, 0.0], [0.0, 0.0, 29.277]], "symbols": ["Bi", "Cl", "Bi", "O", "O", "Cl", "Bi", "Cl", "Bi", "O", "O", "Cl", "Bi", "Cl", "Bi", "O", "O", "Cl", "Bi", "Cl", "Bi", "O", "O", "Cl", "Bi", "Cl", "Bi", "O", "O", "Cl", "Nb", "Nb", "Nb", "Nb", "Nb", "Nb", "Nb", "Nb", "N", "N", "N", "N", "N", "N", "N", "N", "Nb", "Nb", "Nb", "Nb", "Nb", "Nb", "Nb", "Nb", "N", "N", "N", "N", "N", "N", "N", "N", "Nb", "Nb", "Nb", "Nb", "Nb", "Nb", "Nb", "Nb", "N", "N", "N", "N", "N", "N", "N", "N", "Nb", "Nb", "Nb", "Nb", "Nb", "Nb", "Nb", "Nb", "N", "N", "N", "N", "N", "N", "N", "N"], "positions_A": [[-7.168, 11.34, 20.785], [-5.257, 13.282, 22.162], [-5.252, 13.266, 18.27], [-7.172, 13.254, 19.516], [-5.248, 11.342, 19.503], [-7.088, 11.185, 16.713], [-7.169, 15.196, 20.783], [-5.25, 17.109, 22.157], [-5.239, 17.112, 18.273], [-7.165, 17.132, 19.503], [-5.243, 15.192, 19.507], [-7.232, 15.164, 16.915], [-3.317, 7.494, 20.784], [-1.386, 9.424, 22.161], [-1.394, 9.424, 18.284], [-3.311, 9.436, 19.514], [-1.377, 7.49, 19.495], [-3.235, 7.649, 16.804], [-3.323, 11.344, 20.789], [-1.382, 13.274, 22.159], [-1.393, 13.278, 18.281], [-3.324, 13.266, 19.497], [-1.413, 11.353, 19.51], [-3.445, 11.41, 16.695], [-3.317, 15.196, 20.781], [-1.39, 17.109, 22.165], [-1.388, 17.119, 18.259], [-3.315, 17.112, 19.503], [-1.38, 15.194, 19.514], [-3.263, 15.166, 16.838], [0.946, 6.775, 13.846], [1.892, 3.852, 13.808], [-2.916, 8.638, 13.822], [-1.931, 5.786, 13.782], [-0.946, 2.89, 13.794], [0.019, -0.016, 13.855], [-4.822, 4.796, 13.787], [-3.848, 1.927, 13.794], [0.971, 1.916, 14.111], [-5.764, 2.861, 14.112], [-2.876, 3.856, 14.059], [-1.912, 0.984, 14.12], [2.867, 5.768, 14.131], [-3.882, 6.714, 14.078], [-0.987, 7.714, 14.102], [-0.02, 4.837, 14.097], [-1.926, 0.963, 11.873], [2.889, 5.777, 11.873], [-5.777, 2.889, 11.873], [-0.963, 7.703, 11.873], [0.0, 4.814, 11.873], [0.963, 1.926, 11.873], [-3.852, 6.74, 11.873], [-2.889, 3.852, 11.873], [1.926, 3.852, 11.598], [-4.814, 4.814, 11.598], [-1.926, 5.777, 11.598], [-0.963, 2.889, 11.598], [0.0, 0.0, 11.598], [-2.889, 8.666, 11.598], [-3.852, 1.926, 11.598], [0.963, 6.74, 11.598], [-0.963, 2.889, 9.277], [0.0, 0.0, 9.277], [-4.814, 4.814, 9.277], [-3.852, 1.926, 9.277], [0.963, 6.74, 9.277], [1.926, 3.852, 9.277], [-2.889, 8.666, 9.277], [-1.926, 5.777, 9.277], [2.889, 5.777, 9.517], [-3.852, 6.74, 9.517], [-0.963, 7.703, 9.517], [0.0, 4.814, 9.517], [0.963, 1.926, 9.517], [-5.777, 2.889, 9.517], [-2.889, 3.852, 9.517], [-1.926, 0.963, 9.517], [0.0, 4.814, 7.347], [0.963, 1.926, 7.347], [-3.852, 6.74, 7.347], [-2.889, 3.852, 7.347], [-1.926, 0.963, 7.347], [2.889, 5.777, 7.347], [-5.777, 2.889, 7.347], [-0.963, 7.703, 7.347], [0.0, 0.0, 6.984], [-2.889, 8.666, 6.984], [-3.852, 1.926, 6.984], [0.963, 6.74, 6.984], [-5.777, 7.703, 6.984], [-4.814, 4.814, 6.984], [-1.926, 5.777, 6.984], [-0.963, 2.889, 6.984]]}}, {"contact_thickness": "5 planes", "contact_strains": [-0.022, -0.022], "area_A2": 74.17, "weight": 0.5, "values": {"electron_barrier_eV": -0.757, "hole_barrier_eV": 4.178, "work_function_of_slab_underside_eV": 3.2, "vacuum_level_change_on_adding_sheet_eV": 0.884, "rigid_work_of_separation_J_per_m2": null, "spacing_between_outer_planes_A": 2.721}, "largest_force_eV_per_A": 0.023, "structure_from_learned_potential": {"cell_A": [[3.851, 7.703, 0.0], [-7.703, 3.851, 0.0], [0.0, 0.0, 31.475]], "symbols": ["Bi", "Cl", "Bi", "O", "O", "Cl", "Bi", "Cl", "Bi", "O", "O", "Cl", "Bi", "Cl", "Bi", "O", "O", "Cl", "Bi", "Cl", "Bi", "O", "O", "Cl", "Bi", "Cl", "Bi", "O", "O", "Cl", "Nb", "Nb", "Nb", "Nb", "Nb", "Nb", "Nb", "Nb", "N", "N", "N", "N", "N", "N", "N", "N", "Nb", "Nb", "Nb", "Nb", "Nb", "Nb", "Nb", "Nb", "N", "N", "N", "N", "N", "N", "N", "N", "Nb", "Nb", "Nb", "Nb", "Nb", "Nb", "Nb", "Nb", "N", "N", "N", "N", "N", "N", "N", "N", "Nb", "Nb", "Nb", "Nb", "Nb", "Nb", "Nb", "Nb", "N", "N", "N", "N", "N", "N", "N", "N", "Nb", "Nb", "Nb", "Nb", "Nb", "Nb", "Nb", "Nb", "N", "N", "N", "N", "N", "N", "N", "N"], "positions_A": [[-7.224, 15.182, 23.097], [-5.3, 17.102, 24.475], [-5.296, 17.1, 20.584], [-7.218, 17.115, 21.82], [-5.296, 15.179, 21.818], [-7.292, 15.172, 19.171], [-7.221, 19.036, 23.095], [-5.29, 20.963, 24.475], [-5.298, 20.965, 20.581], [-7.214, 20.972, 21.81], [-5.283, 19.032, 21.804], [-7.136, 19.135, 19.096], [-3.376, 11.33, 23.092], [-1.439, 13.26, 24.475], [-1.444, 13.263, 20.586], [-3.377, 13.252, 21.804], [-1.461, 11.338, 21.815], [-3.461, 11.391, 18.927], [-3.372, 15.183, 23.096], [-1.444, 17.101, 24.473], [-1.447, 17.102, 20.563], [-3.37, 17.104, 21.807], [-1.439, 15.179, 21.821], [-3.344, 15.132, 19.1], [-3.369, 19.035, 23.09], [-1.452, 20.97, 24.475], [-1.448, 20.963, 20.57], [-3.373, 20.95, 21.815], [-1.446, 19.032, 21.794], [-3.29, 18.886, 18.951], [0.937, 6.769, 15.984], [1.898, 3.83, 15.945], [-2.911, 8.617, 15.96], [-1.937, 5.759, 15.927], [-0.948, 2.888, 15.938], [0.031, -0.028, 15.995], [-4.806, 4.784, 15.935], [-3.842, 1.918, 15.939], [0.97, 1.904, 16.208], [-5.761, 2.846, 16.213], [-2.875, 3.836, 16.19], [-1.903, 0.966, 16.217], [2.87, 5.758, 16.224], [-3.874, 6.704, 16.196], [-0.987, 7.698, 16.199], [-0.007, 4.824, 16.202], [-1.926, 0.963, 13.998], [2.889, 5.777, 13.998], [-5.777, 2.889, 13.998], [-0.963, 7.703, 13.998], [0.0, 4.814, 13.998], [0.963, 1.926, 13.998], [-3.852, 6.74, 13.998], [-2.889, 3.852, 13.998], [1.926, 3.852, 13.789], [-4.814, 4.814, 13.789], [-1.926, 5.777, 13.789], [-0.963, 2.889, 13.789], [0.0, 0.0, 13.789], [-2.889, 8.666, 13.789], [-3.852, 1.926, 13.789], [0.963, 6.74, 13.789], [-0.963, 2.889, 11.605], [0.0, 0.0, 11.605], [-4.814, 4.814, 11.605], [-3.852, 1.926, 11.605], [0.963, 6.74, 11.605], [1.926, 3.852, 11.605], [-2.889, 8.666, 11.605], [-1.926, 5.777, 11.605], [2.889, 5.777, 11.609], [-3.852, 6.74, 11.609], [-0.963, 7.703, 11.609], [0.0, 4.814, 11.609], [0.963, 1.926, 11.609], [-5.777, 2.889, 11.609], [-2.889, 3.852, 11.609], [-1.926, 0.963, 11.609], [0.0, 4.814, 9.249], [0.963, 1.926, 9.249], [-3.852, 6.74, 9.249], [-2.889, 3.852, 9.249], [-1.926, 0.963, 9.249], [2.889, 5.777, 9.249], [-5.777, 2.889, 9.249], [-0.963, 7.703, 9.249], [0.0, 0.0, 9.428], [-2.889, 8.666, 9.428], [-3.852, 1.926, 9.428], [0.963, 6.74, 9.428], [-5.777, 7.703, 9.428], [-4.814, 4.814, 9.428], [-1.926, 5.777, 9.428], [-0.963, 2.889, 9.428], [0.963, 6.74, 7.293], [1.926, 3.852, 7.293], [-2.889, 8.666, 7.293], [-1.926, 5.777, 7.293], [-0.963, 2.889, 7.293], [0.0, 0.0, 7.293], [-4.814, 4.814, 7.293], [-3.852, 1.926, 7.293], [0.963, 1.926, 7.0], [-5.777, 2.889, 7.0], [-2.889, 3.852, 7.0], [-1.926, 0.963, 7.0], [-4.814, 9.629, 7.0], [-3.852, 6.74, 7.0], [-0.963, 7.703, 7.0], [0.0, 4.814, 7.0]]}, "structure_after_dft": {"cell_A": [[3.851, 7.703, 0.0], [-7.703, 3.851, 0.0], [0.0, 0.0, 31.475]], "symbols": ["Bi", "Cl", "Bi", "O", "O", "Cl", "Bi", "Cl", "Bi", "O", "O", "Cl", "Bi", "Cl", "Bi", "O", "O", "Cl", "Bi", "Cl", "Bi", "O", "O", "Cl", "Bi", "Cl", "Bi", "O", "O", "Cl", "Nb", "Nb", "Nb", "Nb", "Nb", "Nb", "Nb", "Nb", "N", "N", "N", "N", "N", "N", "N", "N", "Nb", "Nb", "Nb", "Nb", "Nb", "Nb", "Nb", "Nb", "N", "N", "N", "N", "N", "N", "N", "N", "Nb", "Nb", "Nb", "Nb", "Nb", "Nb", "Nb", "Nb", "N", "N", "N", "N", "N", "N", "N", "N", "Nb", "Nb", "Nb", "Nb", "Nb", "Nb", "Nb", "Nb", "N", "N", "N", "N", "N", "N", "N", "N", "Nb", "Nb", "Nb", "Nb", "Nb", "Nb", "Nb", "Nb", "N", "N", "N", "N", "N", "N", "N", "N"], "positions_A": [[-7.176, 15.21, 22.954], [-5.251, 17.12, 24.325], [-5.247, 17.12, 20.435], [-7.165, 17.146, 21.651], [-5.248, 15.209, 21.663], [-7.286, 15.154, 19.022], [-7.164, 19.063, 22.954], [-5.238, 20.992, 24.329], [-5.242, 20.997, 20.45], [-7.173, 20.999, 21.689], [-5.233, 19.049, 21.656], [-7.059, 19.273, 18.894], [-3.326, 11.363, 22.957], [-1.383, 13.286, 24.327], [-1.389, 13.29, 20.439], [-3.329, 13.285, 21.661], [-1.412, 11.371, 21.675], [-3.425, 11.408, 18.918], [-3.318, 15.206, 22.952], [-1.394, 17.122, 24.336], [-1.387, 17.128, 20.449], [-3.316, 17.118, 21.666], [-1.378, 15.208, 21.679], [-3.246, 15.168, 18.92], [-3.322, 19.05, 22.954], [-1.409, 21.0, 24.33], [-1.408, 20.988, 20.447], [-3.319, 20.975, 21.685], [-1.401, 19.058, 21.676], [-3.23, 18.926, 18.901], [0.993, 6.762, 16.272], [1.89, 3.859, 16.22], [-2.911, 8.649, 16.251], [-1.937, 5.775, 16.16], [-0.943, 2.891, 16.19], [-0.015, -0.03, 16.276], [-4.799, 4.802, 16.176], [-3.848, 1.93, 16.182], [0.965, 1.907, 16.199], [-5.774, 2.882, 16.225], [-2.878, 3.847, 16.131], [-1.92, 0.978, 16.255], [2.883, 5.76, 16.308], [-3.867, 6.733, 16.152], [-0.968, 7.7, 16.189], [-0.008, 4.836, 16.181], [-1.926, 0.963, 13.843], [2.889, 5.777, 13.843], [-5.777, 2.889, 13.843], [-0.963, 7.703, 13.843], [0.0, 4.814, 13.843], [0.963, 1.926, 13.843], [-3.852, 6.74, 13.843], [-2.889, 3.852, 13.843], [1.926, 3.852, 14.14], [-4.814, 4.814, 14.14], [-1.926, 5.777, 14.14], [-0.963, 2.889, 14.14], [0.0, 0.0, 14.14], [-2.889, 8.666, 14.14], [-3.852, 1.926, 14.14], [0.963, 6.74, 14.14], [-0.963, 2.889, 11.883], [0.0, 0.0, 11.883], [-4.814, 4.814, 11.883], [-3.852, 1.926, 11.883], [0.963, 6.74, 11.883], [1.926, 3.852, 11.883], [-2.889, 8.666, 11.883], [-1.926, 5.777, 11.883], [2.889, 5.777, 11.54], [-3.852, 6.74, 11.54], [-0.963, 7.703, 11.54], [0.0, 4.814, 11.54], [0.963, 1.926, 11.54], [-5.777, 2.889, 11.54], [-2.889, 3.852, 11.54], [-1.926, 0.963, 11.54], [0.0, 4.814, 9.31], [0.963, 1.926, 9.31], [-3.852, 6.74, 9.31], [-2.889, 3.852, 9.31], [-1.926, 0.963, 9.31], [2.889, 5.777, 9.31], [-5.777, 2.889, 9.31], [-0.963, 7.703, 9.31], [0.0, 0.0, 9.552], [-2.889, 8.666, 9.552], [-3.852, 1.926, 9.552], [0.963, 6.74, 9.552], [-5.777, 7.703, 9.552], [-4.814, 4.814, 9.552], [-1.926, 5.777, 9.552], [-0.963, 2.889, 9.552], [0.963, 6.74, 7.372], [1.926, 3.852, 7.372], [-2.889, 8.666, 7.372], [-1.926, 5.777, 7.372], [-0.963, 2.889, 7.372], [0.0, 0.0, 7.372], [-4.814, 4.814, 7.372], [-3.852, 1.926, 7.372], [0.963, 1.926, 6.994], [-5.777, 2.889, 6.994], [-2.889, 3.852, 6.994], [-1.926, 0.963, 6.994], [-4.814, 9.629, 6.994], [-3.852, 6.74, 6.994], [-0.963, 7.703, 6.994], [0.0, 4.814, 6.994]]}}], "notes_on_the_results": {"why_null": "Values of rigid_work_of_separation_J_per_m2 that aren't known to be sound are left out.", "notes": ["in the first cell, the slab has buckled inside, so that in one of its inner planes, which was built flat, two elements lie 0.24 Å apart in height", "in the second cell, the slab has buckled inside, so that in one of its inner planes, which was built flat, two elements lie 0.34 Å apart in height", "in the slab's own method the sheet's conduction edge lies at −0.52 eV from the Fermi level, so with 0.1 eV of smearing electrons enter that band and hold the Fermi level there; the electron barrier uses HSE06's edge with its spin–orbit shift, which lies at −0.21 eV from that one", "a negative electron barrier means that there is none, and its size is overstated, by up to 0.21 eV, since in the slab's own method, which has no spin–orbit coupling, that band begins to fill so much later", "some of the sheet's atoms lie about a bond's length from the contact's, so mixed states may lie in its gap"]}, "run_times": ["starting structure from the learned potential PET-MAD, 2 runs (94 to 110 atoms): 50 to 59 s each on 16 vCPUs (AMD EPYC).", "r²SCAN+rVV10 relaxation in our DFT code (94 atoms): 257 s on 16 vCPUs (AMD EPYC).", "r²SCAN+rVV10 single point in our DFT code, 2 runs (94 to 110 atoms): 84 to 175 s each on 60 vCPUs (AMD EPYC, Intel Xeon).", "r²SCAN+rVV10 single points on the whole and its two parts in our DFT code (94 atoms): 185 s on 16 vCPUs (AMD EPYC).", "r²SCAN+rVV10 relaxation in our DFT code (110 atoms): 1,229 s on 60 vCPUs (AMD EPYC).", "r²SCAN+rVV10 single points on the whole and its two parts in our DFT code (110 atoms): 158 s on 60 vCPUs (AMD EPYC).", "HSE06 run on the free sheet of BiOCl for its spin–orbit shifts, without the coupling, started from r²SCAN, in our DFT code (6 atoms): 737 s on 16 vCPUs (Intel Xeon).", "HSE06 run on the free sheet of BiOCl for its spin–orbit shifts, with the coupling, started from r²SCAN, in our DFT code (6 atoms): 1,462 s on 16 vCPUs (Intel Xeon)."]}